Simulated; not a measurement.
{"formula": "BaYCuFeO5", "space_group": "P4mm", "property": "electric field gradients and quadrupole couplings", "method": {"name": "r²SCAN+U (U = 2.5 eV on Fe)", "program": "dft", "known_error": "In our tests on 74 crystals, none a known magnet or with a U, 83 quadrupole couplings lay typically 10% from the measured ones, but small ones can be far off, and in four salts with nearly degenerate d orbitals Fe's Mössbauer splittings were mostly 1.6 to 3 times too large."}, "notes": ["The gradients are for atoms at rest. Vzz is the tensor's principal value of largest size. A coupling is the size of eQVzz/h, for the isotope's tabulated quadrupole moment Q (Stone, IAEA, INDC(NDS)-0833, 2021). A site's number counts its element's sites in the structure's order.", "The gradients are those of the magnetic state, whose order, uneven filling of the orbitals or slight distortion can give a site a gradient or an asymmetry that the structure's symmetry forbids. Where it makes a site's atoms differ, the largest is given. An NQR line leaves out the hyperfine field of that order, which would split it.", "The remaining notes are on the crystal's structure and ground state.", "r²SCAN+U can choose the wrong magnetic order, or give one to a crystal that really has none."], "caution": "The crystal's structure or ground state is in some doubt; see the notes after the results.", "values": {"sites": {"Ba": {"Vzz_1e21_V_per_m2": 10.2, "asymmetry": 0.0, "isotope": "137Ba", "quadrupole_coupling_size_MHz": 58.3, "highest_NQR_line_MHz": 29.1}, "Y": {"Vzz_1e21_V_per_m2": -1.36, "asymmetry": 0.0}, "Cu": {"Vzz_1e21_V_per_m2": -6.43, "asymmetry": 0.0, "Vzz_axis": "along c", "isotope": "63Cu", "quadrupole_coupling_size_MHz": 34.2, "highest_NQR_line_MHz": 17.1}, "Fe": {"Vzz_1e21_V_per_m2": -0.48, "asymmetry": 0.0}, "O1": {"Vzz_1e21_V_per_m2": 4.22, "asymmetry": 0.0, "isotope": "17O", "quadrupole_coupling_size_MHz": 2.61, "highest_NQR_line_MHz": 0.783}, "O2": {"Vzz_1e21_V_per_m2": 10.5, "asymmetry": 0.2, "isotope": "17O", "quadrupole_coupling_size_MHz": 6.5, "highest_NQR_line_MHz": 1.94}, "O3": {"Vzz_1e21_V_per_m2": 5.2, "asymmetry": 0.63, "isotope": "17O", "quadrupole_coupling_size_MHz": 3.22, "highest_NQR_line_MHz": 0.906}}}, "structure": {"cell": {"a": 3.859, "c": 7.781}, "sites": [["Ba", "1a", 0, 0, 0], ["Y", "1a", 0, 0, 0.4673], ["Cu", "1b", 0.5, 0.5, 0.2576], ["Fe", "1b", 0.5, 0.5, 0.711], ["O", "1b", 0.5, 0.5, 0.9489], ["O", "2c", 0.5, 0, 0.2803], ["O", "2c", 0.5, 0, 0.6439]], "relaxed_in": "r²SCAN+U (U = 2.5 eV on Fe)", "starting_structure": "a calculated one from the Materials Project"}, "ground_state": {"method": "r²SCAN+U", "program": "dft", "energy_above_hull_meV_per_atom": 0, "magnetic_order": "antiferromagnetic"}, "notes_on_the_results": {"notes": ["By Löwdin's projections, Cu's d orbitals hold 9.33 electrons, and dxy + dx²−y² − (dxz + dyz)/2 − dz² is −0.49, with z along the axis of Vzz. These counts move charge from anions to cations, so they compare only between sites with like neighbours, and to about 0.03 electron. A positive imbalance makes Vzz more positive, but uneven p orbitals, which aren't counted, often outweigh it.", "The remaining notes are on the crystal's structure and ground state.", "The crystal has moments on Cu, which has no U, and in our tests on such compounds the gap in r²SCAN+U was typically a third of HSE06's."]}, "run_times": {"this_property": ["r²SCAN+U single point with electric field gradients (18 atoms, 200 k-points, spin-polarised): 17 s on 16 vCPUs (AMD EPYC).", "r²SCAN+U single point (18 atoms, 200 k-points, spin-polarised): 15 s on 16 vCPUs (AMD EPYC).", "Together these used 8.5 vCPU-minutes."]}}